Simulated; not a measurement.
{"formula": "Mg2Pd3Zn6", "space_group": "P-1", "property": "Bader charges", "method": {"name": "r²SCAN, with Bader's analysis of the density", "program": "our DFT code", "known_error": "In our tests on over 100 crystals, our DFT code's and VASP's mean charges of an element differed by 0.01 e in the median, and by about 0.3 e at most, in perchlorates, where our DFT code's match a calculation with all the electrons."}, "notes": ["Sites are numbered by element in the order of the structure's list, and are given only where an element's atoms differ by 0.05 e or more.", "A Bader charge is not an oxidation state: in a salt it's usually smaller, and in an alloy it also counts how the atoms share the space.", "Our own script averages the atoms' charges, and gives any maximum of the density on a bond between two like atoms of a non-metal or metalloid to those atoms.", "Electrons between the atoms, as in an electride, count as an atom's unless the density has a maximum there."], "values": {"mean_charges_e": {"Mg": 1.57, "Pd": -1.01, "Zn": -0.02}, "charges_of_unlike_sites_e": {"Pd1": -1.35, "Pd2": -0.84, "Zn1": 0.07, "Zn2": 0.05, "Zn3": -0.17}, "mean_basin_volumes_Å3": {"Mg": 5.7, "Pd": 20.7, "Zn": 14.8}}, "structure": {"cell": {"a": 4.658, "b": 4.935, "c": 7.311, "alpha": 86.74, "beta": 83.85, "gamma": 76.38}, "sites": [["Mg", "2i", 0.449, 0.0902, 0.1936], ["Pd", "1a", 0, 0, 0], ["Pd", "2i", 0.3235, 0.29, 0.5466], ["Zn", "2i", 0.1202, 0.8186, 0.6192], ["Zn", "2i", 0.1947, 0.649, 0.2696], ["Zn", "2i", 0.2499, 0.4686, 0.9007]], "relaxed_in": "r²SCAN", "starting_structure": "a calculated one from the Alexandria database"}, "ground_state": {"method": "r²SCAN", "program": "our DFT code", "energy_above_hull_meV_per_atom": 57, "magnetic_order": "none"}, "run_times": {"this_property": ["Our DFT code, r²SCAN single point with Bader charges (11 atoms, 540 k-points): 18 s on 16 vCPUs (AMD EPYC)."]}}